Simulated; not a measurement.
{"formula": "Sr2Ga3Al4Ge", "space_group": "P-4m2", "property": "relaxed structure and formation energy", "method": {"name": "r²SCAN", "program": "dft", "known_error": "On alloys and other crystals with few anions or none in our tests, it missed measured formation enthalpies by 0.05 eV per atom and volumes by 1.5% on average. Its competing phases and elements may have used any of our builds. Put on one zero, their energies agreed within 0.13 meV per atom in nine of ten, but about one magnetic run in fifty ended in another state."}, "notes": ["A learned potential took the relaxation's first steps, and DFT finished it. No distortion of lower symmetry was looked for, except any that an order of spins or orbitals brings, so the crystal may be unstable against one.", "The hull is built from a list of measured and predicted phases of these elements, in the same method. Most of those were relaxed by a learned potential and then loosely by DFT, which in a few left the potential's cell as it was.", "The states at the Fermi level are averaged over about 0.1 eV.", "A label such as Ga1 counts that element's sites, in the structure's order.", "Our list of phases has no other structure of this formula, so none was compared."], "values": {"formation_energy_eV_per_atom": -0.385, "energy_above_hull_meV_per_atom": 62, "cohesive_energy_eV_per_atom": 3.42, "band_gap_eV": 0.0, "states_at_fermi_level_per_eV_per_atom": 0.21, "unenhanced_sommerfeld_coefficient_mJ_per_K2_per_mol_of_atoms": 0.49, "density_g_per_cm3": 4.39, "volume_Å3_per_atom": 21.39, "magnetic_order": "none", "dimensions_of_bonding": 3, "is_polar": false, "nearest_neighbours_Å": {"Ga–Al": 2.55, "Al–Ge": 2.62, "Sr–Al": 3.41}, "neighbours": {"Sr": "8 Al (4 at 3.41 and 4 at 3.51 Å), 6 Ga (4 at 3.42 and 2 at 3.45 Å) and 2 Ge at 3.45 Å", "Ga1": "4 Al at 2.62 Å, 4 Ge at 3.17 Å and 4 Sr at 3.45 Å [distorted cuboctahedron]", "Ga2": "5 Al (1 at 2.55 and 4 at 2.66 Å) and 4 Sr at 3.42 Å", "Al1 and Al2": "4 Ga at 2.66 Å, 4 Al at 3.17 Å and 4 Sr at 3.51 Å [distorted cuboctahedron]", "Al3": "3 Ga (1 at 2.55 and 2 at 2.62 Å), 2 Ge at 2.62 Å and 4 Sr at 3.41 Å", "Ge": "4 Al at 2.62 Å, 4 Ga at 3.17 Å and 4 Sr at 3.45 Å [distorted cuboctahedron]"}, "lowest_mixture_of_other_formulas": [{"formula": "SrGa2Al2", "space_group": "I4/mmm", "share_of_atoms": 0.75, "formation_energy_eV_per_atom": -0.433, "structure_is_from": "the Materials Project"}, {"formula": "SrAl2Ge2", "space_group": "P-3m1", "share_of_atoms": 0.25, "formation_energy_eV_per_atom": -0.489, "structure_is_from": "the Materials Project"}], "energy_above_that_mixture_meV_per_atom": 62}, "structure": {"cell": {"a": 4.48, "c": 10.654}, "sites": [["Sr", "2g", 0, 0.5, 0.2463], ["Ga", "1a", 0, 0, 0], ["Ga", "2g", 0, 0.5, 0.6338], ["Al", "1c", 0.5, 0.5, 0.5], ["Al", "1d", 0, 0, 0.5], ["Al", "2g", 0, 0.5, 0.8727], ["Ge", "1b", 0.5, 0.5, 0]], "relaxed_in": "r²SCAN", "before_relaxation": {"source": "a calculated one from the Alexandria database", "space_group": "P-4m2", "cell": {"a": 4.498, "c": 10.809}, "sites": [["Sr", "2g", 0, 0.5, 0.2476], ["Ga", "1a", 0, 0, 0], ["Ga", "2g", 0, 0.5, 0.6333], ["Al", "1c", 0.5, 0.5, 0.5], ["Al", "1d", 0, 0, 0.5], ["Al", "2g", 0, 0.5, 0.8713], ["Ge", "1b", 0.5, 0.5, 0]]}}, "notes_on_the_results": {"notes": ["The formation energy is relative to fcc Sr (ferromagnetic in r²SCAN, unlike the real metal; the moments lower that metal by about 8 meV per Sr atom), α-Ga, fcc Al and diamond Ge.", "No moments survive from a start with parallel spins."]}, "run_times": {"relaxation_and_ground_state": ["The learned potential PET-MAD, first guess at the structure, which DFT may not use (10 atoms): 14 s on 4 vCPUs (AMD EPYC).", "r²SCAN single point, 4 runs (10 atoms): from 11 s (144 k-points, light settings) to 18 s (384 k-points) on 4 vCPUs (AMD EPYC), summing to 61 s.", "r²SCAN relaxation, 2 runs (10 atoms): 10 s (196 k-points, 5 steps) and 15 s (384 k-points, 6 steps) on 16 vCPUs (AMD EPYC).", "r²SCAN single point with band energies (10 atoms, 216 k-points, bands at 121 k-points): 10 s on 16 vCPUs (AMD EPYC).", "Together these used 14 vCPU-minutes."]}}